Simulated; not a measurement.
{"formula": "YFe3(BO3)4", "space_group": "P3_121", "property": "relaxed structure and formation energy", "method": {"name": "r²SCAN+U (U = 2.5 eV on Fe)", "program": "dft", "known_error": "On oxides and halides with a U in our tests, it missed measured formation enthalpies by 0.03 eV per atom and volumes by 1% on average. Its competing phases and elements may have used any of our builds. Put on one zero, their energies agreed within 0.13 meV per atom in nine of ten, but about one magnetic run in fifty ended in another state."}, "notes": ["The hull is built from a list of measured and predicted phases of these elements, in the same method. Most of those were relaxed by a learned potential and then loosely by DFT, which in a few left the potential's cell as it was.", "The energies of the metals with a U, and of O₂, F₂ and Cl₂, each have a shift that is fitted to measured formation enthalpies.", "A label such as Fe1 counts that element's sites, in the structure's order.", "The relaxed crystal is itself among the listed phases, one from the Materials Project.", "Its gap is called direct or indirect in the zone of the magnetic cell, which is twice as large as the crystal's primitive cell and folds its bands.", "In our tests on oxides, the gap in r²SCAN with a U missed measured ones by 0.5 eV on average, and was about as often too wide as too narrow.", "r²SCAN+U can choose the wrong magnetic order, or give one to a crystal that really has none."], "structure": {"cell": {"a": 9.53, "c": 7.573}, "sites": [["Y", "3a", 0.3358, 0, "1/3"], ["Fe", "3a", 0.8834, 0, "1/3"], ["Fe", "6c", 0.2105, 0.6631, 0.9868], ["B", "3b", 0.3317, 0, "5/6"], ["B", "3b", 0.7787, 0, "5/6"], ["B", "6c", 0.1274, 0.6778, 0.4827], ["O", "3b", 0.1877, 0, "5/6"], ["O", "3b", 0.9224, 0, "5/6"], ["O", "6c", 0.0051, 0.5311, 0.853], ["O", "6c", 0.1232, 0.8177, 0.5108], ["O", "6c", 0.1452, 0.4747, 0.1561], ["O", "6c", 0.1473, 0.7856, 0.147], ["O", "6c", 0.2797, 0.6991, 0.4541]], "relaxed_in": "r²SCAN+U (U = 2.5 eV on Fe)", "before_relaxation": {"source": "a calculated one from the Alexandria database", "space_group": "P3_121", "cell": {"a": 9.62, "c": 7.655}, "sites": [["Y", "3a", 0.335, 0, "1/3"], ["Fe", "3a", 0.8848, 0, "1/3"], ["Fe", "6c", 0.2128, 0.6639, 0.9894], ["B", "3b", 0.3319, 0, "5/6"], ["B", "3b", 0.7784, 0, "5/6"], ["B", "6c", 0.1236, 0.6756, 0.4868], ["O", "3b", 0.1882, 0, "5/6"], ["O", "3b", 0.9221, 0, "5/6"], ["O", "6c", 0.0102, 0.5351, 0.8509], ["O", "6c", 0.1224, 0.8172, 0.5113], ["O", "6c", 0.1445, 0.4748, 0.1583], ["O", "6c", 0.1473, 0.7859, 0.149], ["O", "6c", 0.2743, 0.6921, 0.4645]]}}, "values": {"formation_energy_eV_per_atom": -2.497, "energy_above_hull_meV_per_atom": 15, "band_gap_eV": 2.69, "gap_is_direct": true, "least_direct_gap_eV": 2.69, "density_g_per_cm3": 4.11, "volume_Å3_per_atom": 9.93, "magnetic_order": "antiferromagnetic", "kind_of_order_is_decided_in_this_method": true, "net_moment_μB_per_formula_unit": 0.0, "dimensions_of_bonding": 3, "is_polar": false, "nearest_neighbours_Å": {"B–O": 1.36, "Fe–O": 1.97, "Y–O": 2.32}, "neighbours": {"Y": "8 O (6 at 2.32 to 2.39 and 2 at 2.80 Å) [2 more O at 3.16 Å]", "Fe1 and Fe2": "6 O at 1.97 to 2.08 Å [FeO₆ octahedron, angles 75 to 104°]", "B1, B2 and B3": "3 O at 1.36 to 1.38 Å", "O1, O2 and O5": "1 B at 1.37 to 1.38 Å and 2 Fe at 2.01 to 2.05 Å", "O3, O4 and O6": "1 B at 1.36 to 1.38 Å, 1 Fe at 1.97 to 2.00 Å (B–O–Fe 127 to 135°) and 1 Y at 2.32 to 2.39 Å", "O7": "1 B at 1.38 Å, 2 Fe at 2.05 and 2.08 Å and 1 Y at 2.80 Å"}, "shortest_distances_of_other_pairs_Å": {"Y–B": 2.93, "Fe–Fe": 3.17, "Y–Fe": 3.66}, "lowest_mixture_of_other_formulas": [{"formula": "FeBO3", "space_group": "R-3c", "share_of_atoms": 0.75, "formation_energy_eV_per_atom": -2.195, "structure_is_from": "the Materials Project"}, {"formula": "YBO3", "space_group": "Cmcm", "share_of_atoms": 0.25, "formation_energy_eV_per_atom": -3.466, "structure_is_from": "the Materials Project"}], "energy_above_that_mixture_meV_per_atom": 15}, "notes_on_the_results": {"notes": ["DFT reaches this structure both by itself and after a learned potential has taken the relaxation's first steps. No distortion of lower symmetry was looked for, except any that an order of spins or orbitals brings, so the crystal may be unstable against one.", "Through its 8 O, Y shares edges with 2 Fe and 2 B, and corners with 6 Fe and 4 B. Through its 6 O, Fe1 shares edges with 2 Fe, and corners with 2 Y and 6 B. Through its 6 O, Fe2 shares edges with 1 Y and 2 Fe, and corners with 2 Y and 6 B. Through its 3 O, B1 shares corners with 6 Fe. Through its 3 O, B2 shares corners with 2 Y and 4 Fe. Through its 3 O, B3 shares an edge with 1 Y, and corners with 1 Y and 4 Fe.", "The formation energy is relative to hcp Y (ferromagnetic in r²SCAN, unlike the real metal; the moments lower that metal by about 40 meV per Y atom), Fe's fitted energy, α-rhombohedral B and O₂'s fitted energy.", "Another structure of this formula, one from the Materials Project in space group R32, lies 1 meV per atom above the crystal, which counts as a tie, and has nearly the same volume.", "Occupations of the d shells' natural orbitals, out of 1 for each spin, with U = 2.5 eV on Fe: Fe1, majority 1.00 × 3, 0.99 × 2 and minority 0.24 × 2, 0.08, 0.07, 0.06; Fe2, majority 1.00 × 3, 0.99 × 2 and minority 0.25, 0.24, 0.09, 0.08, 0.06."]}, "run_times": {"relaxation_and_ground_state": ["The learned potential PET-OMat, first guess at the structure, which DFT may not use (60 atoms): 12 s on 4 vCPUs (Intel Xeon).", "r²SCAN+U single point, 64 runs (spin-polarised): from 18 s (60 atoms, 18 k-points, light settings) to 2.9 min (120 atoms, 24 k-points, light settings) on 16 vCPUs (AMD EPYC), summing to 33 min.", "r²SCAN+U single point (60 atoms, 18 k-points, light settings): 46 s on 4 vCPUs (AMD EPYC).", "r²SCAN+U relaxation, 4 runs (spin-polarised): from 32 s (60 atoms, 12 k-points, 5 steps) to 54 s (60 atoms, 18 k-points, 9 steps) on 16 vCPUs (AMD EPYC), summing to 2.9 min.", "r²SCAN+U single point with band energies, 3 runs (120 atoms, 36 k-points, spin-polarised): from 1.9 min (bands at 9 k-points) to 5.1 min (bands at 37 k-points) on 16 vCPUs (AMD EPYC), summing to 12 min.", "Together these used 13 vCPU-hours."]}}